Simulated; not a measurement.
{"step": "Ta(NH2)Cl* → Ta(HCl)(NH)*", "face": "ε-TaN(10-11)", "about": "Part of a network of reactions for the thermal atomic layer deposition of TaN on itself. The slab was cut from the crystal at rev-vdW-DF2's lattice (a = 5.210, c = 2.913 Å), and is 9.2 Å thick, with its lowest 58% of atoms held and N outermost. In rev-vdW-DF2 it had the lowest surface energy of 12 endings with the film's own formula, of 4 low-index faces that aren't polar, each in its smallest cell. In rev-vdW-DF2's tests of this slab with Cl, CO and an adatom, a finer k-mesh than the energies' moved an energy of adsorption by up to 0.02 eV (0.7%), a wider cell (where the site was the same) by 0.006 eV (0.3%), and more held layers by 0.03 eV (1.1%), where the percentages are of those energies' mean size. Vibrations are taken on a rigid slab, so by the reduced mass the stretch of a bond to one of its N, other than H's, can be a quarter or more too low. The film is taken to be this form of the crystal, though it may grow in another, or be amorphous.", "method": "Plane-wave PAW DFT in our DFT code. rev-vdW-DF2 made the structures and vibrations, from starts that learned potentials proposed, and r²SCAN+rVV10, optB88-vdW and RPBE are single points on those structures. optB88-vdW is close kin to rev-vdW-DF2, so their agreement shows little, and RPBE has no dispersion, so it binds large fragments too weakly. A star marks what is adsorbed. Each fragment is alone in its cell on a clean face, where a film that grows is crowded and rough. Energies are electronic, with no zero-point energy unless they say so. The slab is Ta48N48, with its lowest 56 atoms held, in a cell of 1.12 nm² by 27.5 Å, with a dipole correction. Its k-mesh is 2×2 shifted for structures and 3×3 shifted for energies, which are extrapolated from a Gaussian smearing of 0.2 eV. Each energy had a search for lower electronic states. rev-vdW-DF2's also tested for a magnet, and the other methods have spin only where it found one. Wavenumbers are with the slab held still, so by the reduced mass the stretch of a bond to one of its atoms is too low, by up to about half where that atom is much the lighter. Reactants and products are each at their lowest found, and apart, from runs that aren't among those timed here. Atoms count as bonded within 1.22 times the sum of their covalent radii plus 0.1 Å, and hollows of different stacking aren't told apart.", "search": "The learned potential PET-MAD began 18 scans and 40 guesses with the bonds half made, and refined the lowest, which it also tried at 24 other places. Another learned potential climbed from 32 copies of the lowest tops. DFT tried 3 of the lowest paths, and a lower one may exist. Moves between sites and conformers are taken to be faster than the step. One calculator jumped between all these structures, which is the likely cause of any warning on its trajectory's energy.", "known_errors": ["Against 15 barriers of small molecules on Ru, Rh, Ir and NiAl, derived from measurements (three are those of functionals that match molecular beams, one of them RPBE), the mean absolute error was 0.41 eV (46% of the mean size) in rev-vdW-DF2, 0.50 (55%) in r²SCAN+rVV10, 0.35 (39%) in optB88-vdW and 0.16 (18%) in RPBE. On average rev-vdW-DF2 put the 7 from the gas 0.56 eV (77%) too low, the 5 splittings on the surface 0.29 eV (31%) too low and the 3 recombinations 0.28 eV (22%) too high. In rev-vdW-DF2, 29 differences between them of over 0.2 eV (0.87 on average) were 58% off, and 86% had the right sign. So rev-vdW-DF2 missed our pass mark (0.2 eV and 25%, with differences under 50% off and 85% right in sign). RPBE met it. Trends between faces are barely tested. No measured case had a halogen, a precursor or a large ligand, or was on Mo or a silicide.", "In all 26 whole reactions that were checked against tabulated enthalpies (of metal halides, carbonyls and RuO₄), all four methods put the way from the gaseous precursor to the film too far uphill, by a mean 1.6 to 1.9 eV a molecule (47% to 57% of the mean size). Their spread doesn't show this error, and how it's shared among the steps is unknown.", "A random 162 steps were searched again on PET-MAD alone, about three times as hard and from another seed. In rev-vdW-DF2 its top was over 0.1 eV lower (about 14% of a typical barrier) in 24, and that much higher in 11. Only 10 of the lower ones were converged saddles that lead to the products, and those were at most 0.5 eV lower.", "As a test of the program alone, VASP made r²SCAN+rVV10 single points on the same structures for 1099 steps of smaller fragments without spin. Its barriers differed from our DFT code's by a mean 0.004 eV (0.6% of their mean size), and by at most 0.03."], "outcome": "The top is a saddle that was converged on DFT's forces, with a negative curvature along its mode. DFT relaxations from its two sides gave the structures before and after it. Those could stop at 0.05 eV/Å, so either may be a shelf and no true minimum.", "top_above_the_reactants_eV": {"rev-vdW-DF2": 2.92, "r²SCAN+rVV10": 3.22, "optB88-vdW": 2.99, "RPBE": 3.09, "range": "0.30 eV, 10% of their mean size (0.30 eV without RPBE)"}, "reaction_energy_eV": {"rev-vdW-DF2": 2.42, "r²SCAN+rVV10": 2.59, "optB88-vdW": 2.44, "RPBE": 2.56, "range": "0.17 eV, 7% of their mean size (0.17 eV without RPBE)", "signs": "agree"}, "rates": {"about": "By transition-state theory, at kT/h over the highest in free energy of the top and the two sides, with no tunnelling, diffusion or count of equivalent paths. Where two fragments meet, a constant is per site, and is to be multiplied by both coverages. The adsorbate's atoms vibrate harmonically on a rigid slab, with imaginary modes and those under 50 cm⁻¹ raised to that, which understates the entropy of what is loosely bound.", "°C": [200, 300, 400], "forward": {"rev-vdW-DF2_zero_point_change_to_the_top_eV": -0.19, "rev-vdW-DF2_prefactor_over_the_top_at_300_°C_per_s": "3.0e+13", "log10_rate_constant_per_s": {"rev-vdW-DF2": [-15.7, -10.5, -6.9], "r²SCAN+rVV10": [-18.8, -13.1, -9.1], "optB88-vdW": [-16.5, -11.1, -7.4], "RPBE": [-17.5, -12.0, -8.1], "range": [3.1, 2.6, 2.2], "range_without_RPBE": [3.1, 2.6, 2.2]}}, "backward": {"rev-vdW-DF2_zero_point_change_to_the_top_eV": -0.02, "rev-vdW-DF2_prefactor_over_the_top_at_300_°C_per_s": "5.9e+12", "log10_rate_constant_per_s": {"rev-vdW-DF2": [7.6, 8.5, 9.2], "r²SCAN+rVV10": [6.2, 7.4, 8.2], "optB88-vdW": [7.1, 8.1, 8.8], "RPBE": [7.3, 8.3, 9.0], "range": [1.4, 1.1, 1.0], "range_without_RPBE": [1.4, 1.1, 1.0]}}}, "in_rev-vdW-DF2": {"apart": {"Ta(NH2)Cl*": "Ta to 2 N and 4 Ta; N to 1 Ta", "Ta(HCl)(NH)*": "Ta to 2 N and 4 Ta; N to 1 Ta"}, "along_the_path": {"before": {"eV_against_the_top_on_the_structures_mesh": -2.91, "parting_N3–H5_Å": 1.03, "forming_Cl2–H5_Å": 3.62, "bonded": "Ta to 2 N and 4 Ta; N to 1 Ta"}, "top": {"eV_against_the_top_on_the_structures_mesh": 0.0, "parting_N3–H5_Å": 2.11, "forming_Cl2–H5_Å": 1.33, "bonded": "Ta to 2 N and 4 Ta; N to 2 Ta"}, "after": {"eV_against_the_top_on_the_structures_mesh": -0.2, "parting_N3–H5_Å": 2.87, "forming_Cl2–H5_Å": 1.41, "bonded": "Ta to 2 N and 4 Ta; N to 2 Ta"}}, "at_the_top": {"bonds_to_the_slab_Å": {"Ta1–N(s)": [1.97, 2.06], "Ta1–Ta(s)": [2.84, 2.84, 3.02, 3.37], "N3–Ta(s)": [2.25, 2.44]}, "own_bonds_Å": {"Ta1–Cl2": 2.64, "Ta1–N3": 2.04, "N3–H4": 1.03, "Cl2–H5": 1.33}, "bader_charge_e": 0.46, "bader_charges_e": {"Ta1": 1.56, "Cl2": -0.35, "N3": -1.43, "H4": 0.35, "H5": 0.34}, "work_function_eV": {"clean": 4.28, "with_it": 3.43}, "d_band_centre_of_the_bonded_atoms_when_clean_eV": 0.95, "largest_move_of_a_slab_atom_Å": 0.18, "wavenumbers_cm-1": "424i 28 42 94 147 151 202 214 267 363 540 624 720 2346 3286", "structure_Å": "Ta1 0.00 0.00 0.95; Cl2 0.76 0.48 3.43; N3 1.57 -1.30 0.98; H4 2.02 -2.01 1.57; H5 1.68 -0.26 2.81; Ta(s) -1.71 0.26 -1.29; Ta(s) 0.35 -2.44 -0.79; Ta(s) 0.26 2.85 -0.83; N(s) 0.34 0.81 -0.91; Ta(s) 2.44 0.16 -0.49; N(s) -1.23 -1.31 0.15"}}, "run_times": ["a search for a fragment's poses with the learned potential PET-MAD (101 atoms): 572 s on 16 vCPUs (AMD EPYC).", "a search for a step's saddles with the learned potential PET-MAD (101 atoms): 2,084 s on 16 vCPUs (AMD EPYC).", "rev-vdW-DF2 search for a saddle and its ends in our DFT code, with the learned potential PET-MAD choosing the steps, 2 runs (101 atoms): 1,269 to 4,527 s each on 16 vCPUs (AMD EPYC, Intel Xeon).", "rev-vdW-DF2 relaxation of a slab in our DFT code (96 atoms): 72 s on 16 vCPUs (AMD EPYC).", "rev-vdW-DF2 single point on a slab in our DFT code, with a search for lower electronic states, 3 runs (96 to 101 atoms): 88 to 674 s each on 16 vCPUs (AMD EPYC, Intel Xeon).", "r²SCAN+rVV10 single point on a slab in our DFT code, with a search for lower electronic states, 2 runs (96 to 101 atoms): 280 to 698 s each on 16 vCPUs (AMD EPYC, Intel Xeon).", "optB88-vdW single point on a slab in our DFT code, with a search for lower electronic states, 2 runs (96 to 101 atoms): 127 to 135 s each on 16 vCPUs (AMD EPYC, Intel Xeon).", "RPBE single point on a slab in our DFT code, with a search for lower electronic states, 2 runs (96 to 101 atoms): 91 to 103 s each on 16 vCPUs (Intel Xeon).", "searches for saddles and their ends with a learned potential, and not DFT (101 atoms): 66 s on one shared H100.", "rev-vdW-DF2 force constants of an adsorbate by finite differences in our DFT code (101 atoms): 1,118 s on 16 vCPUs (Intel Xeon)."]}